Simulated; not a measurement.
{"step": "CH3C(CH)CH2* → CH3C(CH)CH* + H*", "face": "Mo₃Si(110)", "about": "Part of a network of reactions for the thermal atomic layer deposition of Mo3Si on itself. The slab was cut from the crystal at rev-vdW-DF2's lattice (a = 4.891 Å), and is 6.7 Å thick, with its lowest 44% of atoms held and Si outermost. In rev-vdW-DF2 it had the lowest surface energy of 15 endings of 5 low-index faces that aren't polar, each in its smallest cell, at chemical potentials midway between those of the film's equilibria with its two neighbouring solids. In rev-vdW-DF2's tests of this slab with Cl, CO and an adatom, a finer k-mesh than the energies' moved an energy of adsorption by up to 0.008 eV (0.5%), a wider cell (where the site was the same) by 0.005 eV (0.3%), and more held layers by 0.05 eV (3.1%), where the percentages are of those energies' mean size.", "method": "Plane-wave PAW DFT in our DFT code. rev-vdW-DF2 made the structures and vibrations, from starts that learned potentials proposed, and r²SCAN+rVV10, optB88-vdW and RPBE are single points on those structures. optB88-vdW is close kin to rev-vdW-DF2, so their agreement shows little, and RPBE has no dispersion, so it binds large fragments too weakly. A star marks what is adsorbed. Each fragment is alone in its cell on a clean face, where a film that grows is crowded and rough. Energies are electronic, with no zero-point energy unless they say so. The slab is Mo48Si24, with its lowest 32 atoms held, in a cell of 1.35 nm² by 25 Å, with a dipole correction. Its k-mesh is 2×2 shifted for structures and 3×3 shifted for energies, which are extrapolated from a Gaussian smearing of 0.2 eV. Each energy had a search for lower electronic states. rev-vdW-DF2's also tested for a magnet, and the other methods have spin only where it found one. Wavenumbers are with the slab held still, so by the reduced mass the stretch of a bond to one of its atoms is too low, by up to about half where that atom is much the lighter. Reactants and products are each at their lowest found, and apart, from runs that aren't among those timed here. Atoms count as bonded within 1.22 times the sum of their covalent radii plus 0.1 Å, and hollows of different stacking aren't told apart.", "search": "The learned potential PET-MAD began 18 scans and 40 guesses with the bonds half made, and refined the lowest, which it also tried at 24 other places. Another learned potential climbed from 32 copies of the lowest tops. DFT tried 3 of the lowest paths, and a lower one may exist. Moves between sites and conformers are taken to be faster than the step. One calculator jumped between all these structures, which is the likely cause of any warning on its trajectory's energy.", "known_errors": ["Against 15 barriers of small molecules on Ru, Rh, Ir and NiAl, derived from measurements (three are those of functionals that match molecular beams, one of them RPBE), the mean absolute error was 0.41 eV (46% of the mean size) in rev-vdW-DF2, 0.50 (55%) in r²SCAN+rVV10, 0.35 (39%) in optB88-vdW and 0.16 (18%) in RPBE. On average rev-vdW-DF2 put the 7 from the gas 0.56 eV (77%) too low, the 5 splittings on the surface 0.29 eV (31%) too low and the 3 recombinations 0.28 eV (22%) too high. In rev-vdW-DF2, 29 differences between them of over 0.2 eV (0.87 on average) were 58% off, and 86% had the right sign. So rev-vdW-DF2 missed our pass mark (0.2 eV and 25%, with differences under 50% off and 85% right in sign). RPBE met it. Trends between faces are barely tested. No measured case had a halogen, a precursor or a large ligand, or was on Mo or a silicide.", "A random 162 steps were searched again on PET-MAD alone, about three times as hard and from another seed. In rev-vdW-DF2 its top was over 0.1 eV lower (about 14% of a typical barrier) in 24, and that much higher in 11. Only 10 of the lower ones were converged saddles that lead to the products, and those were at most 0.5 eV lower.", "As a test of the program alone, VASP made r²SCAN+rVV10 single points on the same structures for 1099 steps of smaller fragments without spin. Its barriers differed from our DFT code's by a mean 0.004 eV (0.6% of their mean size), and by at most 0.03."], "outcome": "The top is a saddle that was converged on DFT's forces, with a negative curvature along its mode. DFT relaxations from its two sides gave the structures before and after it. Those could stop at 0.05 eV/Å, so either may be a shelf and no true minimum.", "top_above_the_reactants_eV": {"rev-vdW-DF2": 0.57, "r²SCAN+rVV10": 0.63, "optB88-vdW": 0.58, "RPBE": 0.56, "range": "0.07 eV, 12% of their mean size (0.06 eV without RPBE)"}, "reaction_energy_eV": {"rev-vdW-DF2": 0.04, "r²SCAN+rVV10": 0.06, "optB88-vdW": 0.06, "RPBE": 0.01, "range": "0.05 eV, of values near zero (0.02 eV without RPBE)", "signs": "too near zero to tell"}, "rates": {"about": "By transition-state theory, at kT/h over the highest in free energy of the top and the two sides, with no tunnelling, diffusion or count of equivalent paths. Where two fragments meet, a constant is per site, and is to be multiplied by both coverages. The adsorbate's atoms vibrate harmonically on a rigid slab, with imaginary modes and those under 50 cm⁻¹ raised to that, which understates the entropy of what is loosely bound.", "°C": [200, 300, 400], "forward": {"rev-vdW-DF2_zero_point_change_to_the_top_eV": -0.14, "rev-vdW-DF2_prefactor_over_the_top_at_300_°C_per_s": "2.9e+13", "log10_rate_constant_per_s": {"rev-vdW-DF2": [8.9, 9.7, 10.4], "r²SCAN+rVV10": [8.2, 9.2, 9.9], "optB88-vdW": [8.7, 9.6, 10.3], "RPBE": [8.9, 9.8, 10.4], "range": [0.7, 0.6, 0.5], "range_without_RPBE": [0.7, 0.5, 0.5]}}, "backward": {"rev-vdW-DF2_zero_point_change_to_the_top_eV": -0.04, "rev-vdW-DF2_prefactor_over_the_top_at_300_°C_per_s": "6.7e+12", "log10_rate_constant_per_s": {"rev-vdW-DF2": [7.6, 8.6, 9.3], "r²SCAN+rVV10": [7.1, 8.2, 8.9], "optB88-vdW": [7.7, 8.7, 9.4], "RPBE": [7.4, 8.4, 9.1], "range": [0.6, 0.5, 0.5], "range_without_RPBE": [0.6, 0.5, 0.5]}}}, "in_rev-vdW-DF2": {"apart": {"CH3C(CH)CH2*": "C to 1 Mo and 1 Si (×2); C to 1 Mo; H to 1 Mo", "CH3C(CH)CH*": "C to 1 Mo and 1 Si (×2)", "H*": "H to 3 Mo"}, "along_the_path": {"before": {"eV_against_the_top_on_the_structures_mesh": -0.56, "parting_C4–H5_Å": 1.15, "bonded": "C to 1 Mo and 1 Si (×2); C to 1 Mo; H to 1 Mo"}, "top": {"eV_against_the_top_on_the_structures_mesh": 0.0, "parting_C4–H5_Å": 1.73, "bonded": "C to 1 Mo and 1 Si (×2); H to 1 Mo"}, "after": {"eV_against_the_top_on_the_structures_mesh": -0.36, "parting_C4–H5_Å": 2.47, "bonded": "C to 1 Mo and 1 Si (×2); H to 1 Mo and 1 Si"}}, "at_the_top": {"bonds_to_the_slab_Å": {"C1–Si(s)": [1.9], "C1–Mo(s)": [2.35], "C4–Si(s)": [1.92], "C4–Mo(s)": [2.3], "H5–Mo(s)": [1.75]}, "own_bonds_Å": {"C1–C3": 1.39, "C3–C4": 1.47, "C3–C7": 1.5}, "bader_charge_e": -1.64, "bader_charges_e": {"C1": -0.84, "C3": -0.02, "C4": -0.8, "C7": 0.02}, "work_function_eV": {"clean": 4.7, "with_it": 4.21}, "d_band_centre_of_the_bonded_atoms_when_clean_eV": -0.28, "largest_move_of_a_slab_atom_Å": 0.17, "wavenumbers_cm-1": "770i 56 133 146 251 273 306 369 383 543 621 659 805 846 889 968 1000 1081 1147 1272 1344 1388 1419 1446 1728 2928 2975 2989 3006 3034", "structure_Å": "C1 0.00 0.00 1.40; H2 0.80 0.54 1.93; C3 -0.37 -1.23 1.94; C4 -1.45 -2.06 1.38; H5 -2.74 -0.93 1.15; H6 -2.02 -2.61 2.15; C7 0.29 -1.75 3.19; H8 1.19 -1.17 3.44; H9 0.57 -2.81 3.08; H10 -0.42 -1.68 4.03; Mo(s) 0.82 -0.94 -0.59; Si(s) -0.88 0.98 0.04; Mo(s) -2.47 -1.32 -0.54; Si(s) -0.80 -3.25 0.02"}}, "run_times": ["a search for a fragment's poses with the learned potential PET-MAD (82 atoms): 463 s on 16 vCPUs (AMD EPYC).", "a search for a step's saddles with the learned potential PET-MAD (82 atoms): 422 s on 16 vCPUs (AMD EPYC).", "rev-vdW-DF2 search for a saddle and its ends in our DFT code, with the learned potential PET-MAD choosing the steps, 2 runs (82 atoms): 604 to 1,541 s each on 16 vCPUs (Intel Xeon).", "rev-vdW-DF2 relaxation of a slab in our DFT code (72 atoms): 31 s on 16 vCPUs (AMD EPYC).", "rev-vdW-DF2 single point on a slab in our DFT code, with a search for lower electronic states, 3 runs (72 to 82 atoms): 15 to 529 s each on 16 vCPUs (AMD EPYC, Intel Xeon).", "r²SCAN+rVV10 single point on a slab in our DFT code, with a search for lower electronic states, 2 runs (72 to 82 atoms): 108 to 210 s each on 16 vCPUs (AMD EPYC).", "optB88-vdW single point on a slab in our DFT code, with a search for lower electronic states, 2 runs (72 to 82 atoms): 43 to 119 s each on 16 vCPUs (AMD EPYC).", "RPBE single point on a slab in our DFT code, with a search for lower electronic states, 2 runs (72 to 82 atoms): 35 to 56 s each on 16 vCPUs (AMD EPYC).", "searches for saddles and their ends with a learned potential, and not DFT (82 atoms): 17 s on one shared H100.", "rev-vdW-DF2 force constants of an adsorbate by finite differences in our DFT code, 2 runs (82 atoms): 457 to 503 s each on 16 vCPUs (AMD EPYC)."]}